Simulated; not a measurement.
{"formula": "Cs2LaPrS4", "space_group": "P2/m", "property": "band gap", "method": {"name": "HSE06, without phonons or spin–orbit coupling", "program": "our DFT code", "known_error": "In our tests on six semiconductors with 4f electrons in the core, HSE06's gap was narrower than the measured one, mostly an edge of absorption, by 0.35 eV on average and by up to 0.6."}, "notes": ["Real 4f levels can lie within the gap, and absorb light below it.", "Coordinates of k are in the reciprocal axes of the conventional cell.", "The remaining notes are on the crystal's structure and ground state.", "Pr is calculated as trivalent, with its 4f electrons held in the core, so their moment and levels are left out. Its PAW file is pslibrary's, regenerated with an added f projector that was set by agreement with VASP."], "values": {"band_gap_eV": 3.15, "gap_type": "direct", "valence_top_at": "Γ", "conduction_bottom_at": "Γ", "least_direct_gap_eV": 3.15}, "structure": {"cell": {"a": 7.407, "b": 4.276, "c": 8.417, "beta": 107.05}, "sites": [["Cs", "1a", 0, 0, 0], ["Cs", "1e", 0.5, 0.5, 0], ["La", "1f", 0, 0.5, 0.5], ["Pr", "1g", 0.5, 0, 0.5], ["S", "2m", 0.2319, 0, 0.6897], ["S", "2n", 0.272, 0.5, 0.3103]], "relaxed_in": "r²SCAN+rVV10", "starting_structure": "a calculated one from the Alexandria database"}, "ground_state": {"method": "r²SCAN+rVV10", "program": "our DFT code", "energy_above_hull_meV_per_atom": 2, "band_gap_eV": 2.57, "magnetic_order_without_4f_moments": "none"}, "notes_on_the_results": {"notes": ["The conduction bands are as low at the zone-boundary point k = (0.5, 0.5, −0.5), to within 0.01 eV."]}, "run_times": {"this_property": ["Our DFT code, HSE06 single point with band energies (8 atoms, 48 k-points, bands at 7 k-points): 3.3 min on 16 vCPUs (Intel Xeon)."]}}